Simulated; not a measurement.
{"formula": "MoTe2", "space_group": "P-6m2", "property": "Seebeck coefficient against doping and temperature", "of": {"carriers": "holes"}, "method": {"name": "Boltzmann equation at a constant relaxation time, on HSE06's bands with spin–orbit coupling, as our own script fitted them to its levels and r²SCAN's", "program": "The DFT code and BoltzTraP2 26.3.1", "known_error": "In our tests on 16 doped crystals with gaps under 1 eV in r²SCAN, it missed 66 measured coefficients by 20 μV/K in the median, and nine in ten by under 70. Our checks add no k-points between the lines that a note describes, so a value can occasionally be off by several times what they show, above all where many bands cross near an edge, as in a supercell."}, "notes": ["Each mass is that of one parabolic band with as many holes and the same conductivity or Seebeck coefficient. Those are of the holes alone, and count the undoped crystal's own among them.", "While one sign of carrier conducts, the coefficient depends on how the relaxation time changes with energy, and not on its length. The second set of values has scattering in proportion to the density of states, which in doped crystals missed measurements by more, nearly always falling short, and sometimes had the wrong sign.", "Doping only moves the Fermi level in the static crystal's bands, which is crude at 10²¹ per cm³. Phonon drag and polarons are left out, and whether the crystal can be so doped or so heated isn't calculated.", "The remaining notes are on the crystal's structure and ground state.", "Without spin–orbit coupling, a narrow gap in r²SCAN+rVV10 of a compound of Sb, Te, Hg or Tl can be too wide as well as too narrow."], "caution": "Some of these results are doubtful; see the notes after them.", "values": {"net_doping_per_cm3": [1e+18, 1e+19, 1e+20, 1e+21], "seebeck_coefficient_microvolt_per_K": {"300 K": [532, 338, 166, 45], "600 K": [639, 441, 250, 95], "900 K": [608, 502, 309, 140]}, "seebeck_coefficient_with_scattering_by_density_of_states_microvolt_per_K": {"300 K": [434, 242, 93, 5], "600 K": [558, 361, 178, 37], "900 K": [574, 425, 233, 70]}, "seebeck_coefficient_by_axis_microvolt_per_K": {"a": {"300 K": [536, 341, 167, 44], "600 K": [640, 442, 251, 96], "900 K": [623, 503, 310, 141]}, "c": {"300 K": [452, 259, 103, 98], "600 K": [582, 386, 205, 89], "900 K": [null, 453, 273, 118]}}, "conductivity_over_relaxation_time_1e18_per_ohm_m_s": {"300 K": [0.032, 0.32, 2.9, 19], "600 K": [0.025, 0.25, 2.4, 18], "900 K": [0.023, 0.21, 2.0, 16]}, "conductivity_over_relaxation_time_by_axis_1e18_per_ohm_m_s": {"a": {"300 K": [0.047, 0.46, 4.2, 29], "600 K": [0.037, 0.37, 3.5, 26], "900 K": [0.033, 0.3, 3.0, 24]}, "c": {"300 K": [0.0038, 0.035, 0.2, 0.87], "600 K": [0.0017, 0.016, 0.13, 0.8], "900 K": [0.0018, 0.011, 0.1, 0.68]}}, "undoped_seebeck_coefficient_microvolt_per_K": {"600 K": -262, "900 K": -195}, "undoped_seebeck_coefficient_with_scattering_by_density_of_states_microvolt_per_K": {"600 K": 100, "900 K": 49}, "undoped_seebeck_coefficient_by_axis_microvolt_per_K": {"a": {"600 K": -148, "900 K": -116}, "c": {"600 K": -1038, "900 K": -782}}, "undoped_conductivity_over_relaxation_time_1e18_per_ohm_m_s": {"600 K": 0.00013, "900 K": 0.01}, "undoped_conductivity_over_relaxation_time_by_axis_1e18_per_ohm_m_s": {"a": {"600 K": 0.00017, "900 K": 0.014}, "c": {"600 K": 4.9e-05, "900 K": 0.0037}}, "undoped_carriers_of_each_sign_per_cm3": {"600 K": 2000000000000000.0, "900 K": 2e+17}, "fermi_level_below_the_valence_band_top_eV": {"300 K": [-0.09, -0.03, 0.05, 0.21], "600 K": [-0.25, -0.13, 0.0, 0.19], "900 K": [-0.43, -0.26, -0.07, 0.16]}, "conductivity_mass_in_electron_masses": {"300 K": [0.87, 0.88, 0.97, 1.5], "600 K": [1.1, 1.1, 1.2, 1.6], "900 K": [1.4, 1.4, 1.4, 1.7]}, "seebeck_mass_in_electron_masses": {"300 K": [1.4, 1.4, 1.5, 1.5], "600 K": [1.5, 1.5, 1.6, 1.7], "900 K": [1.7, 1.7, 1.7, 1.9]}, "highest_power_factor_over_relaxation_time_1e10_W_per_m_K2_s": {"300 K": 8.1, "600 K": 18, "900 K": 32}, "doping_at_that_power_factor_per_cm3": {"300 K": 1e+20, "600 K": 4e+20, "900 K": 1e+21}, "seebeck_coefficient_at_that_power_factor_microvolt_per_K": {"300 K": 141, "600 K": 156, "900 K": 140}, "gap_of_these_bands_eV": 1.17}, "structure": {"cell": {"a": 3.54, "c": 22.015}, "sites": [["Mo", "1a", 0, 0, 0], ["Mo", "2h", "1/3", "2/3", 0.3222], ["Te", "2g", 0, 0, 0.2406], ["Te", "2g", 0, 0, 0.4037], ["Te", "2h", "1/3", "2/3", 0.0815]], "relaxed_in": "r²SCAN+rVV10", "starting_structure": "a calculated one from the Alexandria database"}, "ground_state": {"method": "r²SCAN+rVV10", "program": "dft", "energy_above_hull_meV_per_atom": 11, "magnetic_order": "none"}, "notes_on_the_results": {"notes": ["The bands are r²SCAN's, corrected by a fit to HSE06's own levels at 47 k-points. Near the edges the fit misses a point that is left out of it by about 6 meV, on average.", "The bands have a gap of 1.17 eV.", "The sums count the calculated bands' states within 1.2 eV of the band edges, with BoltzTraP2's limit on the Fermi function's argument (fd._FD_XMAX) set to 60. For the second set, our script finds the mean squared velocity at each energy in bins of 0.005 meV, on up to eight randomly shifted k-meshes.", "BoltzTraP2 interpolated the bands from 387 k-points that symmetry leaves distinct, and misses further points near the edges by about 1 meV. The crystal's lattice planes lie up to 22.0 Å apart, so each k-point near a band edge was put on a line of 16 across the zone, at right angles to those planes. As a check, the sums were repeated with lines of half as many, and with a Fourier series that is smoother from one line to the next, each time with other random shifts. That changes the given tables of Seebeck coefficients and conductivities by 4% or less, with a coefficient's size taken as at least 86 μV/K and at most 500. Any that it changes by over 5%, or doesn't give, is null, as is an axis's coefficient wherever its conductivity is. So is any mass or power factor that rests on one, or itself changes by over 10%, or whose best doping isn't settled.", "The undoped crystal's own electrons and holes change the coefficient by 10 μV/K or more up to 10¹⁸ per cm³ at 900 K, and the second set's often at heavier doping and lower temperature too. Those values hang on the gap, and on giving electrons and holes the same relaxation time.", "The undoped values hang on the gap, and the coefficient above all on the assumption that electrons and holes have the same relaxation time. At 600 and 900 K the two sets disagree even in its sign, so the bands alone don't settle it. At 600 K they hold only for a perfect crystal, since a real one's defects can outnumber so few carriers. At 300 K so few carriers cross the gap that they aren't given.", "The values without an axis are for grains of all orientations side by side. It can conduct under 5% as well along c as it does at best, so the coefficient there is of little use, and a few carriers of the other sign can set it.", "The highest power factor is sought among the dopings of 10¹⁷ to 10²¹ per cm³ that give the coefficient the carriers' own sign, and leave the Fermi level within 0.5 eV of the gap. At 900 K it is still rising at one of those limits.", "The remaining notes are on the crystal's structure and ground state.", "The crystal lies 11 meV per atom above another structure of this formula, a measured one (COD 9009147) in space group P6_3/mmc."]}, "run_times": {"this_property": ["r²SCAN single point, 2 runs (9 atoms): 6 s (49 k-points) and 12 s (242 k-points) on 4 vCPUs (AMD EPYC).", "r²SCAN single point with band energies, 2 runs (9 atoms, 162 k-points): 14 s (bands at 26 k-points) and 22 s (bands at 75 k-points) on 4 vCPUs (AMD EPYC).", "r²SCAN+SOC single point with band energies, 8 runs (9 atoms, 128 k-points): from 16 s (bands at 5 k-points) to 65 s (bands at 95 k-points) on 16 vCPUs, summing to 5.5 min.", "Gaussian-process model of a hybrid's correction to the bands, 4 runs: 1 to 2 s each on 4 vCPUs (Intel Xeon), summing to 6 s.", "HSE06+SOC single point with band energies, 4 runs (9 atoms, 25 k-points, light settings): from 95 s (bands at 9 k-points) to 4.5 min (bands at 12 k-points) on 16 vCPUs (AMD EPYC), summing to 13 min.", "BoltzTraP2, band interpolation and Boltzmann transport, 3 runs (9 atoms, 28 bands): from 30 s (215 irreducible k-points) to 90 s (387 irreducible k-points) on 4 vCPUs (AMD EPYC), summing to 3.2 min.", "Together these used 5.1 vCPU-hours."]}}